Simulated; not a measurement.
{"formula": "TbRe2SiC", "space_group": "Cmcm", "property": "orbital make-up of the electronic states", "method": {"name": "r²SCAN, with Löwdin's projections of the states", "program": "our DFT code", "known_error": "In our tests on 61 crystals, our DFT code and VASP agreed within 0.05 eV on a centre and 1 point on a share nine times in ten, but another choice of orbitals often changes a share by 10 to 60% of itself, and typically moves a centre by 0.1 eV, or by 0.3 for an early metal's d and 0.7 for a metal's p."}, "notes": ["Our DFT code projects the states on free atoms' orbitals, made orthogonal by Löwdin's method, and our own script averages over energy, so counts and shares are approximate.", "A shell's centre is the mean energy of the middle 80% of its filled states, over all its element's atoms, and its marks are the means around their 10% and 90% points. Its count includes its share of the bonds, so a formally empty shell has one too.", "Energies are from the Fermi level, and states are counted down to −12 eV, or −17 for Tb 5d, Si 3p and C 2p. A shell may have gaps between its marks, so its centre is a mean and needn't be a level. Weight in a distant band can pull a mark far out, and the centre too.", "Densities of states are of both spins, and are converged to about 5%, except beside narrow peaks and in dips. Those at the Fermi level are averaged over about 0.1 eV, so beside a steep edge they take in its tail.", "The rest of the states lies in shells that aren't named, such as most elements' outer s, or in no orbital, as between the atoms. Most metals' empty p shells aren't projected on, so their neighbours' counts and shares take in part of that weight.", "The d shell of Tb is wide enough to take in part of the neighbours' states, so its weight in the filled states and at the Fermi level can be too high.", "These states are calculated without spin–orbit coupling, which would split Re 5d.", "The remaining notes are on the crystal's structure and ground state.", "Tb is calculated as trivalent, with its 4f electrons held in the core, so their moment and levels are left out. Its PAW file is pslibrary's, regenerated with an added f projector that was set by agreement with VASP.", "The ground state's values with spin–orbit coupling are our DFT code's without it, plus the changes that VASP finds in r²SCAN, since our DFT code can't add it with our PAW files that hold 4f electrons in the core."], "structure": {"cell": {"a": 3.945, "b": 10.841, "c": 7.258}, "sites": [["Tb", "4c", 0, 0.4575, 0.25], ["Re", "8f", 0, 0.174, 0.0613], ["Si", "4c", 0, 0.7349, 0.25], ["C", "4a", 0, 0, 0]], "relaxed_in": "r²SCAN", "starting_structure": "a calculated one from the Materials Project"}, "values": {"filled_shells": {"Tb 5d": {"electrons_per_atom": 2.1, "centre_eV": null, "lower_mark_eV": null, "upper_mark_eV": -0.5}, "Re 5d": {"electrons_per_atom": 5.9, "centre_eV": -3.54, "lower_mark_eV": -6.6, "upper_mark_eV": -0.8}, "Si 3p": {"electrons_per_atom": 2.9, "centre_eV": -4.41, "lower_mark_eV": -6.5, "upper_mark_eV": -1.5}, "C 2p": {"electrons_per_atom": 3.2, "centre_eV": -4.23, "lower_mark_eV": -5.9, "upper_mark_eV": -2.0}}, "states_at_the_fermi_level_per_eV_per_atom": 0.43, "mean_states_per_eV_per_atom_in_ranges_from_the_fermi_level": {"−1.5 to 0 eV": 0.45, "−0.3 to 0 eV": 0.39, "0 to 0.3 eV": 0.5, "0 to 1.5 eV": 0.46}, "shares_at_the_fermi_level_percent": {"Re 5d": 61, "Tb 5d": 18, "Si 3p": 9, "C 2p": 3, "the rest": 9}, "states_at_the_fermi_level_per_eV_per_atom_of_its_element": {"Tb 5d": 0.39, "Re 5d": 0.65, "Si 3p": 0.18, "C 2p": 0.071}}, "ground_state": {"method": "r²SCAN", "program": "our DFT code", "energy_above_hull_meV_per_atom": 0, "magnetic_order_without_4f_moments": "none"}, "notes_on_the_results": {"notes": ["Part of Tb 5d lies far down, among the s bands, which pull its lower mark down to −9.2 eV, and can pull its centre too, which comes out at −3.23 eV, so neither is given as a value.", "Within 1.5 eV of the Fermi level the density of states, per eV and atom and averaged over about 0.1 eV, is highest (0.62) at +0.65 eV. Within 1.5 eV of the Fermi level it is lowest (0.28) at +1.20 eV."]}, "run_times": {"this_property": ["Our DFT code, r²SCAN single point with density of states (10 atoms, 500 k-points, 2,916-point k-mesh for the density of states): 28 s on 16 vCPUs (AMD EPYC)."]}}